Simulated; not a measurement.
{"formula": "WSe2", "space_group": "P6_3/mmc", "property": "point defect", "of": {"defect": "Na on W's site"}, "method": {"name": "DD-RSH-CAM supercell at one k-point, with the atoms relaxed from where r²SCAN+rVV10 left them after a search in PBEsol, and corrected for its size, with r²SCAN+rVV10's changes of energy in a larger supercell of 114 atoms", "program": "VASP 6.6.1, with our DFT code for the band gap and the permittivities, and pydefect 0.10.1 for the correction", "known_error": "This sort of defect wasn't checked systematically, but donors' levels deeper than 0.1 eV were 0.4 eV from measured ones on average, and anion vacancies' 0.2 eV; those tests had no larger supercell and no relaxation in the hybrid. This method failed a later check on impurities of many sorts, though it would have passed without the cases in Ge. It missed 6 of 24 measured levels, and we allowed at most a fifth. With each missed one put at a band edge, it was off by 19% of the gap on average, and a guess of mid-gap by 28%. That leaves out 82 more, which it hadn't settled or hadn't been run for. Of the 17 in hosts other than Ge it missed 3, and was off by 14%, against that guess's 25%."}, "notes": ["Charges from +1 to −3 were calculated, in a supercell of 54 atoms whose images lie 9.9 Å apart. There, at one mean-value k-point, away from Γ, VASP relaxed 22 defect structures with PBEsol, and then, with r²SCAN+rVV10, the best at each charge that the defect held. A relaxation stops, often at its first step in the second functional, once it is predicted to gain under 4 meV more in the first or 8 meV in the second, and that gain is counted. One that runs out of steps may have up to 50 meV left. The size correction (after Kumagai and Oba) uses a static permittivity of 6.4 to 14.6 by axis.", "This Na has no valence electron left to give once the defect's charge is −3, so at −1 the further holes are on the host's atoms. Only the nearest neighbours are listed, so longer bonds may be left out.", "The remaining notes are on the crystal's structure and ground state.", "The gap in r²SCAN+rVV10 is typically 20 to 30% too narrow, by our tests."], "caution": "Some of these results are doubtful; see the notes after them.", "structure": {"cell": {"a": 3.3, "c": 13.149}, "sites": [["W", "2c", "1/3", "2/3", 0.25], ["Se", "4f", "1/3", "2/3", 0.6233]], "relaxed_in": "r²SCAN+rVV10", "starting_structure": "a measured one from the Crystallography Open Database"}, "values": {"host_band_gap_eV": 1.52, "stable_charges": [0, -1, -2], "transition_levels": [{"charges": "0/-1", "above_valence_band_eV": 0.51, "below_conduction_band_eV": 1.01}, {"charges": "-1/-2", "above_valence_band_eV": 0.97, "below_conduction_band_eV": 0.55}], "capture_of_a_carrier": {"charge_before": -2, "captures": "hole", "zero_phonon_line_eV": 0.97, "relaxation_energy_eV": 0.06, "mean_phonon_energy_meV": null, "huang_rhys_factor": null, "classical_barrier_to_nonradiative_capture_eV": null, "emission_peak_if_radiative_eV": 0.91, "emission_width_at_300_K_eV": 0.13}}, "ground_state": {"method": "r²SCAN+rVV10", "program": "our DFT code", "energy_above_hull_meV_per_atom": 0, "magnetic_order": "none"}, "notes_on_the_results": {"notes": ["VASP then relaxed the perfect cell and five of the defect's structures in DD-RSH-CAM, on the same lattice but without dispersion forces. The perfect cell's atoms moved by up to 0.02 Å, which gained 0.21 eV, and the defect's structures were given the same moves beforehand. The valence-band top is the perfect cell's highest level, moved by r²SCAN's step from its k-point to the true top. The gap of 1.52 eV is DD-RSH-CAM's by our DFT code on r²SCAN's structure, plus the 0.02 eV by which relaxing widened it at the cell's k-point. These values leave out spin–orbit coupling, which narrows the ground state's gap by 0.08 eV. DD-RSH-CAM's share of exact exchange falls from 100% at short range to 8% at long range, which is the inverse of the crystal's electronic permittivity, and is half way between at 0.4 Å. Where a band edge is made of d levels whose shell isn't full, DD-RSH-CAM's gap can be far too wide: by 1 to 3 eV in the monoxides from MnO to NiO (Liu et al., 2020, J. Phys.: Condens. Matter 32, 015502). In our tests it is 0.7 eV too wide in TiO₂, whose shell is empty, and in LiCoO₂, whose cobalt has no moment, it is 6.5 eV where HSE06 gives 4.2.", "With r²SCAN+rVV10, VASP also relaxed the states that are stable or nearly so in a larger supercell, of 114 atoms whose images lie 14.4 Å apart, and corrected them likewise. That changed their energies by −0.10 eV at +1, −0.19 eV at 0, −0.14 eV at −1, −0.26 eV at −2 and −0.14 eV at −3. DD-RSH-CAM wasn't run in that cell, and its energies at those charges are given the same changes. A still larger cell might move a level by up to as much again, either way.", "As the Fermi level rises through the gap, the defect's charge goes from 0 to −1, then −2. (0/−1) lies 0.51 eV above the valence-band top and 1.01 eV below the conduction-band bottom. (−1/−2) lies 0.97 eV above the valence-band top and 0.55 eV below the conduction-band bottom. No positive state was found to be stable in the gap (though the crossing (+1/0) lies only 0.14 eV inside the valence band).", "Counting from the valence-band top, the study from r²SCAN+rVV10's energies, in HSE06's gap of 1.5 eV, has (0/−1) at 0.47 eV; (−1/−2) at 0.91 eV. That puts (0/−1) 1.04 eV and (−1/−2) 0.59 eV below HSE06's conduction-band bottom.", "At a charge of −2, with one unpaired electron and 77% of the atoms' spin on four W, it has 6 Se at 2.66 Å, where W had 6 Se at 2.51 Å. At a charge of −1, it has 6 Se at 2.64 to 2.68 Å, where W had 6 Se at 2.51 Å. At a charge of 0, with one unpaired electron and 63% of the atoms' spin on three W, it has 6 Se at 2.65 to 2.68 Å, where W had 6 Se at 2.51 Å.", "The defect's own relaxation in DD-RSH-CAM gained 0.02 eV at +1, 0.02 eV at 0, 0.01 eV at −1, 0.02 eV at −2 and 0.01 eV at −3.", "At a charge of −2 the defect can capture a hole from the valence-band top, which frees 0.97 eV. The atoms then move, by 2.0 amu^½ Å in mass-weighted distance, and give 0.06 eV to phonons, so the emission peaks at 0.91 eV. They relax too little within the cell for the phonons' energy to be told from noise, but by a classical estimate the band is 0.13 eV wide at half its height at 300 K. As it came, that energy is 19 meV, for a Huang–Rhys factor of 3.3, which is only for information. The two states' parabolas cross 3.4 eV up, which is the classical barrier to capture without light. Any error in DD-RSH-CAM's gap passes into these energies. With so little relaxation the barrier can't be told from noise either. This hybrid's light wasn't checked against measurement.", "In r²SCAN another spin lay about as low at a charge of −1 and −2. The hybrid wasn't run with that spin, so such a charge may be more stable than it seems here.", "The functionals r²SCAN+rVV10, HSE06 and DD-RSH-CAM agree that this defect can turn negative (an acceptor level), and that it is stable at a charge of 0, −1 and −2. A level counts here however deep it is, and needn't dope the crystal. Of the levels that can be compared, (0/−1) differs most: r²SCAN+rVV10, HSE06 and DD-RSH-CAM put it 31%, 32% and 34% of the way up their gaps, and differ by 3% of the gap. These results aren't independent: each hybrid starts from r²SCAN+rVV10's structures and spins and tries no other charge, and r²SCAN+rVV10 takes HSE06's band edges.", "Across a series of dopants on W's site in this crystal, r²SCAN+rVV10, HSE06 and DD-RSH-CAM mostly agree on the trend of the levels that all three give as values. Among 15 dopants, 109 pairs of those levels have the same charges and lie at least 5% of the gap apart in some functional, and all three put 108 of these pairs in the same order. That leaves out any level that one of them doesn't settle, on which they may agree less. On whether a dopant can turn positive, negative, both or neither anywhere in the gap, they agree for 13 of the 15 whose stable charges all three give."]}, "run_times": {"this_property": ["Our DFT code, r²SCAN DFPT permittivity and Born charges with their ground state (6 atoms, 128 k-points, further k-points of its own for the field's response): 41 s on 4 vCPUs (Intel Xeon).", "Our DFT code, RPA@r²SCAN dielectric matrix at one q-point with its ground state (6 atoms, 9 k-points, 1,113 empty bands, 150 eV screening cutoff): 21 s on 16 vCPUs (Intel Xeon).", "Our DFT code, DD-RSH-CAM single point (6 atoms, 128 k-points): 33 s on 16 vCPUs (Intel Xeon).", "Our DFT code, DD-RSH-CAM's screened stand-in single point with band energies (6 atoms, 128 k-points, bands at 3 k-points): 23 s on 16 vCPUs (AMD EPYC).", "Our DFT code, r²SCAN single point, 2 runs (6 atoms): 4 s (363 k-points) and 6 s (98 k-points) on 4 vCPUs.", "Our DFT code, r²SCAN single point with band energies, 3 runs (6 atoms): from 4 s (98 k-points, bands at 27 k-points) to 15 s (243 k-points, bands at 4 k-points) on 4 vCPUs, summing to 28 s.", "Our DFT code, HSE06 single point with band energies (6 atoms, 128 k-points, bands at 3 k-points): 21 s on 16 vCPUs (AMD EPYC).", "Our DFT code, r²SCAN DFPT Γ-point phonons, permittivity and Born charges with their ground state (6 atoms, 128 k-points, further k-points of its own for the field's response): 44 s on 4 vCPUs (AMD EPYC 9R45).", "pydefect, finite-size charge corrections, 45 runs: 2 to 4 s each on 4 vCPUs, summing to 1.7 min.", "Its runs, timed or not, include those on the perfect crystal, and the semilocal search for the defect's structures."]}}